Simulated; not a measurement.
{"formula": "MgZrCu3", "space_group": "Cmcm", "property": "electric field gradients and quadrupole couplings", "method": {"name": "r²SCAN", "program": "dft", "known_error": "In our tests on 74 crystals, 83 quadrupole couplings of various elements lay typically 10% from the measured ones, and within 25% four times in five, though small ones can be far off."}, "notes": ["The gradients are for atoms at rest. Vzz is the tensor's principal value of largest size. A coupling is the size of eQVzz/h, for the isotope's tabulated quadrupole moment Q (Stone, IAEA, INDC(NDS)-0833, 2021). A site's number counts its element's sites in the structure's order."], "caution": "Some of these results are doubtful; see the notes after them.", "structure": {"cell": {"a": 2.88, "b": 25.021, "c": 4.266}, "sites": [["Mg", "4c", 0, 0.2133, 0.25], ["Zr", "4c", 0, 0.9262, 0.25], ["Cu", "4c", 0, 0.3256, 0.25], ["Cu", "4c", 0, 0.5247, 0.25], ["Cu", "4c", 0, 0.6233, 0.25]], "relaxed_in": "r²SCAN", "starting_structure": "a calculated one from the Alexandria database"}, "values": {"sites": {"Mg": {"Vzz_1e21_V_per_m2": 0.12, "asymmetry": 0.07, "isotope": "25Mg", "quadrupole_coupling_size_MHz": 0.569, "highest_NQR_line_MHz": 0.171}, "Zr": {"Vzz_1e21_V_per_m2": 5.83, "asymmetry": 0.12, "isotope": "91Zr", "quadrupole_coupling_size_MHz": 24.8, "highest_NQR_line_MHz": 7.43}, "Cu1": {"Vzz_1e21_V_per_m2": -2.82, "asymmetry": 0.78, "Vzz_axis": "along c", "isotope": "63Cu", "quadrupole_coupling_size_MHz": 15.0, "highest_NQR_line_MHz": 8.23}, "Cu2": {"Vzz_1e21_V_per_m2": 6.18, "asymmetry": 0.02, "Vzz_axis": "along a", "isotope": "63Cu", "quadrupole_coupling_size_MHz": 32.9, "highest_NQR_line_MHz": 16.4}, "Cu3": {"Vzz_1e21_V_per_m2": 4.99, "asymmetry": 0.07, "Vzz_axis": "along a", "isotope": "63Cu", "quadrupole_coupling_size_MHz": 26.6, "highest_NQR_line_MHz": 13.3}}}, "ground_state": {"method": "r²SCAN", "program": "dft", "energy_above_hull_meV_per_atom": 83, "magnetic_order": "none"}, "notes_on_the_results": {"notes": ["By Löwdin's projections, Cu1's d orbitals hold 9.81 electrons, and dxy + dx²−y² − (dxz + dyz)/2 − dz² is 0.00, with z along the axis of Vzz; Cu2's d orbitals hold 9.69 electrons, and dxy + dx²−y² − (dxz + dyz)/2 − dz² is −0.03, with z along the axis of Vzz; Cu3's d orbitals hold 9.75 electrons, and dxy + dx²−y² − (dxz + dyz)/2 − dz² is −0.02, with z along the axis of Vzz. These counts move charge from anions to cations, so they compare only between sites with like neighbours, and to about 0.03 electron. A positive imbalance makes Vzz more positive, but uneven p orbitals, which aren't counted, often outweigh it.", "At Mg and Zr, a coarser mesh of k-points may change the gradient by up to a quarter, or by 0.04 × 10²¹ V/m² where it is small."]}, "run_times": {"this_property": ["r²SCAN single point with electric field gradients, 2 runs (10 atoms): 15 s (1,875 k-points) and 29 s (2,880 k-points) on 16 vCPUs (AMD EPYC).", "r²SCAN single point (10 atoms, 800 k-points): 12 s on 16 vCPUs (AMD EPYC).", "Together these used 15 vCPU-minutes."]}}